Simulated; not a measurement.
{"formula": "La2SiTe", "space_group": "R-3m", "property": "band gap", "method": {"name": "HSE06, without phonons or spin–orbit coupling, but for the values that name the coupling", "program": "dft", "known_error": "In our tests HSE06 closed several narrow gaps, of up to 0.3 eV, and an optical one of 0.75 eV. A zero can also be false where the real crystal has a lower symmetry."}, "notes": ["The calculation keeps the crystal's symmetry, so it could miss a gap that needs orbitals or charges to order, or atoms to pair."], "caution": "The crystal's structure or ground state is in some doubt; see the notes after the results.", "structure": {"cell": {"a": 4.473, "c": 22.455}, "sites": [["La", "6c", 0, 0, 0.2587], ["Si", "3a", 0, 0, 0], ["Te", "3b", 0, 0, 0.5]], "relaxed_in": "r²SCAN+rVV10", "starting_structure": "a calculated one from the Alexandria database"}, "values": {"band_gap_eV": 0.0, "band_gap_with_spin_orbit_eV": 0.0}, "ground_state": {"method": "r²SCAN+rVV10", "program": "dft", "energy_above_hull_meV_per_atom": 28, "band_gap_eV": 0.0, "band_gap_with_spin_orbit_eV": 0.0, "magnetic_order": "none"}, "notes_on_the_results": {"notes": ["The valence and conduction bands overlap, by at least 0.26 eV.", "When HSE06 is made self-consistent with spin–orbit coupling, any gap is still under 0.05 eV.", "The remaining notes are on the crystal's structure and ground state.", "The ground state's bands, in r²SCAN+rVV10, touch or overlap only slightly, and that functional can close a real gap."]}, "run_times": {"this_property": ["HSE06 single point with band energies (4 atoms, 108 k-points, bands at 5 k-points): 14 s on 16 vCPUs (AMD EPYC).", "HSE06+SOC single point with band energies (4 atoms, 108 k-points, bands at 2 k-points): 98 s on 16 vCPUs (AMD EPYC).", "Together these used 30 vCPU-minutes."]}}